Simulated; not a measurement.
{"film": "amorphous In–Zn oxide (In:Zn = 1:3)", "defect": "one added H", "method": "Plane-wave PAW DFT in VASP 6.6.1, with the potentials In_d, Ga_d_GW, Zn, O and H, at 450 eV, in a periodic amorphous cell of about 72 metal atoms, made self-consistent at the one k-point (¼, ¼, ¼). Each run begins with a rough one in PBEsol, which in a charged cell gives a BRMIX warning, as it starts from neutral atoms. Every run is a single point at a structure that r²SCAN relaxed in our DFT code, in a cell that a learned potential had quenched. A defect's structure is a minimum from a search about one site. It needn't be the lowest there, nor its charge the stable one. The cell has one defect for about 100 O, and a uniform background cancels any charge. Its O are matched to the perfect film's by the least movement, which also names any vacant site, and a distance from the defect is from the nearest of that site and its H. r²SCAN and LAK are meta-GGAs, and HSE06 is a screened hybrid. A shift is a core electron's binding energy, as XPS sees it, less its element's mean in the perfect cell. An initial-state shift has no hole, and is that of the depth of r²SCAN's 1s level, for the metals too. A shift with the hole comes from the cost in total energy of taking an electron from one atom's O 1s, In 3d, Ga 2p or Zn 2p shell and out of the cell, while the valence electrons relax, without spin, and the atoms and the other core electrons are held. That cost less the 1s level's depth is set against its mean over eight O, or two atoms of that metal, drawn at random from the perfect cell, and the difference is added to the initial-state shift. A defect's cell is aligned with the perfect one on the levels of the half of the atoms that lie furthest from the defect. The atoms described are any hydroxyl's O, the nearest metal to any H on metal and, where electrons are trapped, the nearby metal or pair of metals whose spheres gain most s electrons in r²SCAN. Beside an H, those must also match the metals that hold the electrons in our DFT code. If that leaves no O or no metal, the most changed one is added, which is that within 4 Å whose 1s level the defect moves most, up or down. In, Ga and Zn count as bonded to O within 2.65, 2.35 and 2.5 Å, and to H within 2.45, 2.2 and 2.25, and H to O within 1.3.", "film's_making": "The film is modelled by 7 cubic, periodic and stoichiometric cells of 153 atoms, with no surface and no hydrogen of their own. A learned potential cooled each from a melt, at 30 K/ps from 1,900 to 700 K, at no pressure. Most compositions were cooled more slowly, but those like this one then tend to crystallise. 3 more of this film's cells were dropped for beginning to crystallise. r²SCAN relaxed the cells to zero pressure, though a cube keeps a shear stress of about 1 GPa, and aged them: it put a vacancy (neutral, and +2) or a proton at each O, or a hydride beside each metal atom, relaxed, undid that and relaxed again, and kept any form that was over 0.04 eV lower with no O–O or metal–metal bond. A wider search can still find lower ones. A sputtered or ALD film isn't made so, and its structure may differ.", "known_errors": "An initial-state shift can have the wrong sign beside a defect: in our first 450 or so defects, r²SCAN's hole added 0.4 to 1.0 eV at a hydroxyl, and took 0.3 to 1.0 eV from a metal with trapped electrons, 0.2 ± 0.1 from a hydride's metal and 0.1 ± 0.2 from an O beside a vacancy. Beside a charged defect that was alone, with no free carriers, the shifts would be roughly 0.2 eV higher for each positive charge and lower for each negative one, which can be 100% of them, and that isn't added. The few drawn atoms leave the zero of the shifts with a hole unsure by about 0.04 eV, or 8% of a shift of 0.5 eV. In five defects' cells, a cutoff of 600 eV or four k-points moved r²SCAN's shifts by at most 0.01 eV, or 2% of their mean size. Between gases, such shifts were within about 5% of those of PySCF with all electrons, though each metal had only two or three gases. No larger cell was tried, and no second code has repeated a film.", "lab_check": "Against hydroxyls' measured O 1s shifts in eight crystalline hydroxides and oxyhydroxides, r²SCAN's were 14% (0.16 eV) off on average, mostly too small, which passes our bar of 25%. LAK's and HSE06's were 12% off. In amorphous InGaZnO₄, ZnGa₂O₄ and ZnAl₂O₄, seven separations of O 1s from a metal's line, less the same in that metal's own oxide, were 92% (0.23 eV) off in r²SCAN, which misses that bar, though the sources themselves scatter by 0.1 to 0.3 eV. The shifts of metal–metal bonds in GaSe and InSe had the right sign and were 33% too small, but are too few for a test. No shift at a vacancy or a hydride was checked.", "series": "XPS shifts: added H atoms in amorphous In–Zn oxide (In:Zn = 1:3)", "cell": {"name": "cell 5, site 93", "atoms_with_no_defect": "In18 Zn54 O81", "side_Å": 12.4, "film's_density_g/cm³": 6.03}, "charge": "+1", "hydrogen_is": "a hydroxyl", "atoms_within_4_Å_of_the_defect_or_described_below,_by_their_numbers_in_this_cell,_xyz_in_Å": "H 153: 0.00 0.00 0.00; O 104: 0.24 -0.55 -0.77; O 133: -1.53 -0.42 1.42; Zn 52: 0.94 0.98 -1.98; In 11: -1.89 -1.49 -0.51; Zn 51: 0.05 0.22 2.47; O 93: -1.35 2.17 -0.28; In 12: 1.29 -2.28 0.15; O 95: 1.50 1.51 1.74; Zn 30: -2.70 1.13 0.63; O 135: 1.41 -1.26 2.37; In 7: 0.33 3.00 0.65; O 91: -0.68 -2.95 0.62; O 82: -3.18 0.08 -0.98; O 77: 3.16 -1.07 0.04; O 122: 1.29 2.86 -1.17; Zn 53: 2.89 0.00 1.74; O 80: -0.44 1.05 -3.28; Zn 44: -1.17 -2.28 2.44; O 120: 2.80 0.88 -2.22; Zn 25: -0.74 -0.93 -3.63; In 0: -1.73 2.56 -2.28; O 109: -1.84 -2.28 -2.49", "atoms": [{"line": "O 1s of atom 104", "is": "a hydroxyl's O", "neighbours_(and_how_many_O_each_metal_has)": "Zn at 2.07 Å (4 O), In at 2.22 Å (6 O), In at 2.35 Å (6 O); H at 0.974 Å", "from_the_defect_Å": 0.97, "in_the_perfect_film": "Zn at 1.93 Å (4 O), In at 2.07 Å (6 O), In at 2.12 Å (6 O)", "moved_from_there_Å": 0.24, "initial-state_shift_in_r²SCAN_eV": 1.36, "of_which_the_change_from_the_perfect_film_eV": 1.64, "shift_with_the_hole_eV": {"r²SCAN": 2.03, "LAK": 2.22, "HSE06": 2.1}}, {"line": "In 3d of atom 12", "is": "the most changed metal within 4 Å", "neighbours": "O at 2.05, 2.13, 2.22, 2.23, 2.28 and 2.44 Å; nearest metal In at 3.20 Å", "from_the_defect_Å": 2.62, "in_the_perfect_film": "O at 2.05, 2.07, 2.17, 2.28, 2.35 and 2.47 Å; nearest metal Zn at 3.18 Å", "moved_from_there_Å": 0.14, "initial-state_shift_in_r²SCAN_eV": 0.37, "of_which_the_change_from_the_perfect_film_eV": 0.38, "shift_with_the_hole_eV": {"r²SCAN": 0.36, "LAK": 0.39, "HSE06": 0.38}}], "other_atoms_within_4_Å": {"columns": "the atom (and its neighbours), its distance from the defect in Å, its initial-state shift in r²SCAN, and the change in that from the perfect film, in eV", "rows": ["O 133 (InZn4) 2.13 0.04 -0.07", "Zn 52 (4 O) 2.40 0.05 0.37", "In 11 (6 O) 2.46 0.18 0.04", "Zn 51 (4 O) 2.48 0.28 -0.04", "O 93 (In2Zn) 2.57 -0.17 0.00", "O 95 (InZn3) 2.75 0.29 0.05", "Zn 30 (4 O, was 5 O) 2.99 -0.07 -0.11", "O 135 (InZn3) 3.03 0.19 0.09", "In 7 (5 O) 3.09 0.03 0.03", "O 91 (In2Zn2) 3.09 0.23 0.28", "O 82 (In2Zn, was In2Zn2) 3.33 -0.07 -0.37", "O 77 (In2Zn2) 3.34 0.29 0.13", "O 122 (InZn3) 3.35 0.05 0.01", "Zn 53 (4 O) 3.37 0.47 0.01", "O 80 (InZn3) 3.48 0.12 0.14", "Zn 44 (4 O) 3.54 0.27 -0.01", "O 120 (Zn4) 3.68 -0.33 0.03", "Zn 25 (4 O) 3.82 0.10 0.06", "In 0 (5 O) 3.84 0.17 -0.01", "O 109 (In3Zn) 3.85 0.17 0.08"]}, "initial-state_shifts_in_r²SCAN_of_the_cell's_80_O_other_than_a_hydroxyl's": {"mean_change_from_the_perfect_film_of_the_11_within_4_Å_eV": 0.04, "greatest_eV": {"here": 0.78, "at_the_same_sites_in_the_perfect_film": 0.92}, "number_over_+0.8_eV": {"here": 0, "at_the_same_sites_in_the_perfect_film": 1}}, "rough_addition_to_the_shifts_beside_the_defect_if_it_were_alone,_with_no_background_or_free_carriers,_as_a_point_charge_in_the_film's_calculated_static_permittivity_eV": 0.2, "mean_seconds_for_one_hole_on_16_vCPUs,_with_the_last_two_starting_from_r²SCAN's_orbitals": {"the start in PBEsol": 168, "r²SCAN": 294, "LAK": 408, "HSE06": 1863}, "run_times": ["r²SCAN ground state, with core levels and field gradients, in VASP, 2 runs (153 to 154 atoms): 571 to 698 s each on 16 vCPUs (AMD EPYC).", "single points with a core hole in r²SCAN, then LAK, then HSE06, in VASP, 2 runs (154 atoms): 2,286 to 3,188 s each on 16 vCPUs (AMD EPYC, Intel Xeon).", "LAK ground state, with core levels and field gradients, in VASP (154 atoms): 551 s on 16 vCPUs (AMD EPYC).", "HSE06 ground state, with core levels and field gradients, in VASP (154 atoms): 2,042 s on 16 vCPUs (AMD EPYC)."]}